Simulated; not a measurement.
{"film": "Co", "face": "Co(0001)", "precursor": "Co(Me-amd)2", "co_reactants": ["Al(CH3)3"], "abbreviations": {"HMe-amd": "N,N'-dimethylacetamidine, C4H10N2", "Me-amd": "N,N'-dimethylacetamidinate, C4H9N2"}, "about": "A calculated cycle of thermal atomic layer deposition (ALD), in growth on one face of the film itself, so it says nothing of nucleation on another material. Its values are calculated, and use a measurement only where they say so. The precursor and the process may never have been tried, and volatility wasn't calculated. * marks an adsorbed species, (g) a gas and (s) a solid. Formulas show which atoms are joined, and no multiple bonds.", "caveat": "In rev-vdW-DF2's tests of this slab with Cl, CO and an adatom, a finer k-mesh than the energies' moved an energy of adsorption by up to 0.02 eV (1.2%), a wider cell (where the site was the same) by 0.01 eV (0.7%), and more held layers by 0.02 eV (0.9%), where the percentages are of those energies' mean size. r²SCAN+rVV10 makes the clean slab a stronger magnet than rev-vdW-DF2 does (1.80 μB an atom against 1.67), and can stand apart on it: counted from CH₄ and H₂, it puts a C atom 0.67 eV higher, against at most 0.13 on the pure metals without spin.", "series": ["Thermal ALD on Co(0001) with Al(CH3)3, in which the metal's precursor changes", "Thermal ALD on Co(0001) from Co(Me-amd)2, in which the co-reactant changes", "Thermal ALD from Co(Me-amd)2 and Al(CH3)3, in which the film or its face changes"], "conditions": "Co(Me-amd)2 at 10 Pa for 2 s, then Al(CH3)3 at 100 Pa for 10 s, each followed by 5 s in vacuum. Single Al(CH3)3 units are in equilibrium with larger molecules, which are taken to land as such units with no barrier.", "method": {"slab": "The slab was cut from the crystal at rev-vdW-DF2's lattice (a = 2.478, c = 4.003 Å), and is 6.0 Å thick, with its lowest 50% of atoms held. It's a magnet in rev-vdW-DF2, with up to 1.7 μB on an atom, and the learned potentials that proposed its structures take no spin.", "dft": "Plane-wave PAW DFT in our DFT code. Each adsorbed fragment and each step was calculated alone on a slab about 11 to 14 Å wide. Learned potentials proposed poses and paths, and rev-vdW-DF2 gave the structures and the adsorbates' harmonic vibrations. r²SCAN+rVV10, optB88-vdW and RPBE are single points on those. optB88-vdW is close kin to rev-vdW-DF2, so their agreement shows little. RPBE has no dispersion, and can leave a molecule unbound on those structures, which acts as a false barrier to its landing, so its kinetics means little for bulky precursors.", "network": "The steps were listed by rule: the loss of each ligand, the scissions of small fragments, chosen transfers of H and of ligands, and the ways to volatile products. A step outside that list may be faster. A metal complex or silane that any of our cycles doses is taken only in the pose in which it lands, even where a step makes it on the face. Some have a form that is lower by 0.2 to about 2 eV, so such a step can be far too slow. A larger ligand breaks down only by the one or two routes that a rough search with the learned potential PET-MAD found easiest, and takes H in one order. That choice matters: for one Ru precursor, adding other cycles' carbon fragments cut the growth 7 to 600 times, and the precursor's own deposition thousands of times. The co-reactant by itself runs on all this cycle's steps, which depend on the precursor's ligands, so its own deposit, and whether growth counts as self-limited, can differ greatly between cycles on one face.", "rates": "Harmonic transition-state theory, on the adsorbates' own modes less a saddle's lowest, with those under 50 cm⁻¹ raised to that, and ideal gases with their full entropy. There's no tunnelling, and equivalent paths count once. Diffusion and a molecule's landing in its adsorbed state are assumed to have no barrier. An atom joins or leaves a solid, with no barrier, as a bare adatom. On a flat face a lone one usually lies well above the solid, so the last ligand may leave more easily at a real step or island. A metal atom can also do so with one of the face's O, as at a kink, and in a further run with one halogen. Either can give etching, which may or may not be real. Where DFT's layers of a compound film's own elements, or of Al or Zn, gather into islands, atoms also pass straight between those and the solids, which can speed etching as well as growth, though a step's values are a lone adatom's. Other atoms first have to leave theirs.", "simulation": "Our own mean-field rate equations, with 15 sites a nm² and nothing fitted to measurements, ran from the clean face for up to 100 cycles. Residues can go on building up for thousands, so even a growth that isn't marked as still changing may later fall, or stop. By-products never return, one with a metal, Si or B but no C or H leaves no faster than its vapour pressure in that functional allows (where it isn't also a reactant, and the calculated solids and 100 Pa of O2 can make it up; RPBE's is often many powers of ten above the others', and can give false etching), and the face keeps its structure. In a cycle, residues stay on top and block the face, and a solid that their chemical potentials favour is only noted. The precursor was also run by itself, on the steps that all its cycles on this face share, and once more with its metal's carbides, nitrides, oxides and phosphides free to grow and one atomic layer of the film within reach. Any carbon of its own can also become graphite, with no barrier, in a third such run, and in no other. In those three its own O, and its N except on a nitride, are crowded as its other fragments are. No other solid has a surface of its own, so the model can miss the growth of an oxide that ends a real window. The cycles ended sooner only where they repeated exactly, or were very slow to integrate. Any others are marked as still changing if their deposit varied by over 5% plus 0.005 atoms a nm² in the last 30, unless they swing. A swing's mean can depend on the time steps. Bare foreign adatoms that are under 1e-20 a site name no solid, unless the face also holds islands of them, or bare carbon chains.", "crowding": "A fragment's binding weakens as in DFT's layers of it, or of one with the same two or more atoms other than H, and steeply beyond the densest, which a small cell can make too sharp for a large ligand. Any other, and NH3, is raised by the layer's spreading pressure times its van der Waals footprint, and if it's volatile by at most its binding. Any attraction in DFT's layers is left out, unless single atoms gather into islands. A gas with a calculated vapour pressure counts as volatile above 1e-4 Pa, a sharp switch that can itself start or stop the growth. Only this cycle's own layers lend their curves, so another cycle on this face may crowd the same fragment differently. A molecule that may lie on top of the layer takes almost no room, so one that evaporates slowly can pile up past a layer. A metal complex's saddle is raised as its reactants are, and any other by the mean of its two sides. There are no hydrogen bonds between unlike species, so NH3 and H2O are hindered too much. In 5678 of our rev-vdW-DF2 calculations of a fragment or a saddle in a layer of another, made after this rule was chosen, the mean rise was 0.52 eV, and 0.80 eV by this rule, whose mean error was 0.50 eV (77% of the rises' mean size). 40% of those layers were of O, CO, Cl or F, and 75% on pure metals. A full layer can jam, since a step's products need their whole size in it, which can give a false lack of growth. Growth can be very sensitive to those sizes: making one residue 7% smaller cut one cycle's a hundredfold, and giving fragments that differ only in H their own sizes, in place of one, moved some onsets by over 200 K, in several functionals alike. The model also assumes that H crowds only H, that bare metal atoms crowd only each other, that a co-reactant's own O, N, halogen, Si, B, Al or Zn species crowd only each other (but for O beside a halide or oxide precursor), and that all the rest crowd each other. In DFT's layers those groups do crowd each other. The assumption stands in for a real layer's defects and for reactions on top of it, so the groups' amounts can add up to more than a real face holds. One further run has a single group. Where a layer was calculated in two cells, and its lone fragment binds more strongly in the wider one than in the narrower, that gain is left out, as is any smaller repulsion."}, "checks_against_measurements": ["This model missed our pass mark against published processes (70% of each outcome right, and temperatures within 50 K, better than guessing their median and 75% in order). So did an earlier version, whose cases guided its changes. It ran at its own doses, on flat faces, and is fitted to no case, but wasn't built blind to any. Growth counted, self-limited or not, at any temperature that the paper tried, unless one foreign solid stayed favoured. The figures are rev-vdW-DF2's. Its new cases are too few for a pass. Of 6 processes that grew the metal, it grew it in 3, but all of those are just old cases with one more dose. In 6 that grew an oxide or a nitride, it grew no metal, but nothing else either. For 7 precursors, its temperatures of decomposition were a mean 219 K from the published ones (42% of the absolute temperature; +162 K with its sign), or 120 K (23%; +40 K) if their carbon can become graphite, against 85 K for guessing their median. Many of the published ones are only upper bounds, and one is disputed. On the old cases, which are no test of the changes, it grew the metal in 19 of the 24 that did (RPBE in 4, and rev-vdW-DF2 in 2 if every adsorbate crowds every other), and wrongly in 3 of the 11 that didn't. It was off by 78 K (16%; +58 K) in 18 lowest reported temperatures of growth, against 47 K for guessing, and by 267 K (50%; +255 K) in 8 of decomposition, or 126 K (24%; +37 K) with graphite, against 86 K. Temperatures outside 50 to 650 °C count as those ends, and without graphite 9 of the 15 precursors didn't decompose below 650 °C. Most of the processes that grew the metal burn the ligands of Ru, Rh or Ir, and none confirms the model's growth from a chloride, or of a silicide or an aluminide.", "The model also missed our pass mark on published processes for Co, Cu, Ni, Pt, W and four nitrides, with no silicide or aluminide among them. They were listed beforehand, but the model was then changed after runs on closely related cycles, and a few weren't calculated. In rev-vdW-DF2 it grew the metal in 13 of 15 that did (7 if every adsorbate crowds every other, and 4 in RPBE), though two of those were only a Cu precursor's own decomposition. The count stayed at 13 until more of nitrogen's steps were added, which made it 14, but that came after these results had been seen, so the gain is no test. It grew the metal in just 2 of 12 more that had been set aside as poorer tests. It grew a conducting nitride in 2 of 10 that did, and only from 450 °C. Of 28 that gave an oxide, another nitride or nothing, it wrongly grew the conductor in 11 (4 with that crowding), and nothing in 14. With O₂ or O₃ as the only co-reactant, all 12 processes of Co, Cu, Ni and W really gave oxides, but it gave the metal in 7. It was off by a mean 122 K (23% of the absolute temperature; +89 K with its sign) in 11 lowest reported temperatures of growth, most of all on the nitrides, against 79 K for guessing their median. In 11 temperatures of decomposition, many only bounds and none on Cu or Ni, it was off by 264 K (51%; +264 K), or 135 K (26%; +84 K) with graphite, against 66 K. Those figures count as 650 °C the 2 that didn't grow below that, and the 7 that didn't decompose (1 with graphite).", "Against the tabulated enthalpies of 26 whole reactions of 12 precursors (halides, carbonyls and RuO₄), for each molecule of precursor, the mean absolute error was 1.57 eV (47% of the mean size) in rev-vdW-DF2, 1.59 (47%) in r²SCAN+rVV10, 1.94 (57%) in optB88-vdW and 1.76 (52%) in RPBE. Every one was too far uphill in every method, so the methods' spread doesn't show this error. VASP repeated three of them in all but RPBE, and was a further 0.05 to 0.36 eV uphill (2% to 13% of the error). In rev-vdW-DF2, 93 differences between them of over 0.3 eV (5.1 on average) were 15% off, and 95% had the right sign. So rev-vdW-DF2 missed our pass mark (0.5 eV and 15%). For 3 that burn two precursors' ligands, the mean absolute error was 5.53 eV (8.9% of the mean size) in rev-vdW-DF2, 4.46 (7.1%) in r²SCAN+rVV10, 5.67 (9.1%) in optB88-vdW and 4.88 (7.8%) in RPBE. So rev-vdW-DF2 missed our pass mark (the same).", "Against 15 barriers of small molecules on Ru, Rh, Ir and NiAl, derived from measurements (three are those of functionals that match molecular beams, one of them RPBE), the mean absolute error was 0.41 eV (46% of the mean size) in rev-vdW-DF2, 0.50 (55%) in r²SCAN+rVV10, 0.35 (39%) in optB88-vdW and 0.16 (18%) in RPBE. On average rev-vdW-DF2 put the 7 from the gas 0.56 eV (77%) too low, the 5 splittings on the surface 0.29 eV (31%) too low and the 3 recombinations 0.28 eV (22%) too high. In rev-vdW-DF2, 29 differences between them of over 0.2 eV (0.87 on average) were 58% off, and 86% had the right sign. So rev-vdW-DF2 missed our pass mark (0.2 eV and 25%, with differences under 50% off and 85% right in sign). RPBE met it. Trends between faces are barely tested. No measured case had a halogen, a precursor or a large ligand, or was on Mo or a silicide.", "Against 9 binding energies of H, O and small molecules on Ru, Rh and Ir, derived from measurements, the mean absolute error was 0.33 eV (29% of the mean size) in rev-vdW-DF2, 0.49 (43%) in r²SCAN+rVV10, 0.33 (29%) in optB88-vdW and 0.29 (25%) in RPBE. In rev-vdW-DF2, all of them were too strong. RPBE's error is mostly that of NH₃ and two alkanes, which it binds too weakly or not at all. In rev-vdW-DF2, 7 differences between them of over 0.2 eV (0.61 on average) were 25% off, and 100% had the right sign. So rev-vdW-DF2 missed our pass mark (0.2 eV and 25%, with differences under 50% off and 85% right in sign). Trends between faces are barely tested. No measured case had a halogen, a precursor or a large ligand, or was on Mo or a compound."], "this_network": {"fragments": 61, "steps": {"with a saddle": 90, "with an estimated top": 1, "left out for want of a value": 1}, "layers": 14, "left_out": ["CH3NH2* → CH3* + NH2*"]}, "how_steps_are_given": "Each functional's list is the reaction energy and the barrier (electronic, in eV), and log10 of the rate constant per second at 200, 300 and 400 °C. All are for the bare face, and count from reactants that lie apart, so crowding changes them. A rate is the constant times each reactant's coverage, and a landing's is for one site at its dose's pressure. The bonds and the prefactor are rev-vdW-DF2's, and the prefactor goes with the electronic barrier at 300 °C. The lists of fastest steps rank only scissions, chosen transfers and desorption, and not additions or most other reverse steps, which may be faster.", "cycle": {"simulation": "rev-vdW-DF2's at 400 °C", "outcome": "no growth of Co, with solid C favoured", "route": "A closed route for one unit of film, which doesn't run at any useful rate. It's pieced together from the commonest steps in any of that simulation's cycles, with a preference for taking up a co-reactant and for ordinary by-products.", "net": {"reaction": "Co(Me-amd)2(g) + 2 Al(CH3)3(g) → Co(s) + 2 Al(Me-amd)(CH3)2(g) + C2H6(g)", "electronic energy, and free energy at 200, 300 and 400 °C with each gas at 1 bar, in eV": {"rev-vdW-DF2": [-4.77, -4.23, -4.15, -4.06], "r²SCAN+rVV10": [-4.88, -4.35, -4.26, -4.18], "optB88-vdW": [-4.71, -4.17, -4.09, -4.0], "RPBE": [-4.36, -3.82, -3.74, -3.65]}, "agreement": "The functionals agree on the sign at 300 °C, where they differ by up to 0.52 eV, or 13% of its mean size.", "by_other_methods": {"about": "Enthalpy at 298 K, partly from measurement. The gases and the solid's free atoms are in each method, in Gaussians, with rev-vdW-DF2's vibrations. The atoms condense by their elements' measured enthalpies of sublimation (CRC Handbook, 2000), and a compound forms from its elements in rev-vdW-DF2. It has no spin–orbit coupling, whose lowering of a heavy atom would put deposition further downhill. No rate or simulation uses it. Against the tabulated enthalpies of 12 reductions of gaseous halides and oxides by H₂, the mean absolute error was 0.46 eV (20% of the mean size) in ωB97M-V, 0.55 (23%) in ωB97M(2) and 0.35 (15%) in CCSD(T). So ωB97M-V missed our pass mark (0.5 eV and 15%). On the 26 reactions by which the slabs' methods were checked, the mean absolute error was 0.72 eV (21% of the mean size) in ωB97M-V, 0.85 (25%) in ωB97M(2) and 0.32 (9.4%) in CCSD(T). On the 3 that burn ligands, the mean absolute error was 1.68 eV (2.7% of the mean size) in ωB97M-V, 1.68 (2.7%) in ωB97M(2) and 0.32 (2.1%) in CCSD(T) (on the 1 that gave a value). No scored case had Rh or Ir. The double hybrid ωB97M(2) can break down on Ni and Co complexes: it gives 4.0 eV for Ni(CO)4 → Ni + 4 CO, over twice CCSD(T)'s 1.9. No scored case had Co.", "enthalpy_at_25_°C_eV": {"ωB97M-V": -4.67, "ωB97M(2)": -4.45}}}, "doses": [{"dose": "Co(Me-amd)2", "sum": "Co(Me-amd)2(g) + 4 Al(CH3)* → Co(s) + 2 Al(Me-amd)(CH3)2(g) + 2 Al*", "steps": [{"step": "Co(Me-amd)2(g) → Co(Me-amd)2*", "rev-vdW-DF2": [-3.46, 0.0, 3.7, 3.7, 3.7], "r²SCAN+rVV10": [-3.56, 0.0, 3.7, 3.7, 3.7], "optB88-vdW": [-3.42, 0.0, 3.7, 3.7, 3.7], "RPBE": [0.11, 0.11, -9.7, -9.4, -9.1]}, {"step": "Co(Me-amd)2* → Co(Me-amd)* + Me-amd*", "rev-vdW-DF2": [0.13, 1.0, 4.1, 5.9, 7.2], "r²SCAN+rVV10": [-0.25, 0.67, 7.6, 8.8, 9.6], "optB88-vdW": [0.07, 0.94, 4.6, 6.4, 7.6], "RPBE": [-0.59, 0.7, 7.3, 8.5, 9.4], "bonds_at_the_saddle": "Co–N 2.70 Å", "log10_prefactor": 14.7}, {"step": "Co(Me-amd)* → Co* + Me-amd*", "rev-vdW-DF2": [0.01, 0.22, 10.8, 11.1, 11.4], "r²SCAN+rVV10": [-0.04, 0.31, 9.8, 10.4, 10.8], "optB88-vdW": [0.03, 0.2, 11.0, 11.3, 11.6], "RPBE": [0.01, 0.17, 11.2, 11.5, 11.7], "bonds_at_the_saddle": "Co–N 2.85 Å", "log10_prefactor": 13.1}, {"step": "Al(CH3)* → Al* + CH3*", "times": "2", "rev-vdW-DF2": [0.52, 1.19, -0.6, 1.5, 3.0], "r²SCAN+rVV10": [0.73, 1.24, -1.2, 1.0, 2.5], "optB88-vdW": [0.62, 1.25, -1.3, 0.9, 2.5], "RPBE": [1.08, 1.63, -5.3, -2.4, -0.3], "bonds_at_the_saddle": "Al–C 2.34 Å", "log10_prefactor": 11.9}, {"step": "Al(CH3)* + CH3* → Al(CH3)2*", "times": "2", "rev-vdW-DF2": [0.54, 0.56, 6.4, 7.5, 8.3], "r²SCAN+rVV10": [0.53, 0.69, 5.0, 6.3, 7.3], "optB88-vdW": [0.44, 0.49, 7.1, 8.1, 8.8], "RPBE": [0.38, 0.49, 7.2, 8.2, 8.8], "bonds_at_the_saddle": "Al–C 2.22 Å", "log10_prefactor": 12.4}, {"step": "Al(CH3)2* + Me-amd* → Al(Me-amd)(CH3)2*", "times": "2", "rev-vdW-DF2": [-0.31, 0.0, 11.8, 11.8, 11.7], "r²SCAN+rVV10": [-0.24, 0.03, 11.2, 11.3, 11.3], "optB88-vdW": [-0.43, 0.0, 12.7, 12.5, 12.4], "RPBE": [-0.2, 0.16, 9.9, 10.2, 10.4], "bonds_at_the_saddle": "Al–N 2.71 Å", "log10_prefactor": 11.8}, {"step": "Al(Me-amd)(CH3)2* → Al(Me-amd)(CH3)2(g)", "times": "2", "rev-vdW-DF2": [1.66, 1.66, 3.5, 6.5, 8.5], "r²SCAN+rVV10": [1.9, 1.9, 1.0, 4.4, 6.7], "optB88-vdW": [1.74, 1.74, 2.7, 5.8, 8.0], "RPBE": [-0.51, 0.0, 13.0, 13.1, 13.1], "log10_prefactor": 21.1}, {"step": "Co* → Co(s)", "reaction_energy_eV": {"rev-vdW-DF2": -1.03, "r²SCAN+rVV10": -0.95, "optB88-vdW": -0.98, "RPBE": -0.94}}]}, {"dose": "Al(CH3)3", "sum": "2 Al(CH3)3(g) + 2 Al* → 4 Al(CH3)* + C2H6(g)", "steps": [{"step": "Al(CH3)3(g) → Al(CH3)* + 2 CH3*", "times": "2", "note": "No minimum was found for Al(CH3)3*, whose pieces stand for it.", "rev-vdW-DF2": [-2.26, 0.0, 5.0, 4.9, 4.9], "r²SCAN+rVV10": [-2.49, 0.0, 5.0, 4.9, 4.9], "optB88-vdW": [-2.04, 0.0, 5.0, 4.9, 4.9], "RPBE": [-0.76, 0.0, 5.0, 4.9, 4.9]}, {"step": "Al* + CH3* → Al(CH3)*", "times": "2", "rev-vdW-DF2": [-0.52, 0.67, 5.8, 7.1, 8.0], "r²SCAN+rVV10": [-0.73, 0.51, 7.6, 8.5, 9.2], "optB88-vdW": [-0.62, 0.64, 6.2, 7.4, 8.2], "RPBE": [-1.08, 0.55, 7.1, 8.2, 8.9], "bonds_at_the_saddle": "Al–C 2.34 Å", "log10_prefactor": 13.0}, {"step": "2 CH3* → C2H6*", "rev-vdW-DF2": [0.08, 2.35, -11.5, -7.1, -4.1], "r²SCAN+rVV10": [0.24, 2.62, -14.4, -9.5, -6.1], "optB88-vdW": [-0.12, 2.27, -10.7, -6.5, -3.5], "RPBE": [-0.62, 2.2, -10.0, -5.9, -3.0], "bonds_at_the_saddle": "C–C 1.91 Å", "log10_prefactor": 13.5}, {"step": "C2H6* → C2H6(g)", "rev-vdW-DF2": [0.23, 0.23, 11.8, 12.1, 12.3], "r²SCAN+rVV10": [0.29, 0.29, 11.2, 11.6, 11.8], "optB88-vdW": [0.29, 0.29, 11.2, 11.6, 11.8], "RPBE": [-0.16, 0.0, 13.0, 13.1, 13.1], "log10_prefactor": 14.1}]}]}, "competing_reactions": {"fastest_steps_of_each_reactant_and_ligand": {"Co(Me-amd)2*": [{"step": "Co(Me-amd)2* → Co(CH3NC(CH3)NCH2)(Me-amd)* + H*", "rev-vdW-DF2": [-0.06, 0.66, 7.4, 8.3, 9.0], "r²SCAN+rVV10": [0.13, 0.83, 5.5, 6.8, 7.7], "optB88-vdW": [0.06, 0.78, 6.1, 7.3, 8.1], "RPBE": [0.32, 1.0, 3.8, 5.4, 6.5], "bonds_at_the_saddle": "C–H 1.49 Å", "log10_prefactor": 14.2}, {"step": "Co(Me-amd)2* → Co(Me-amd)* + Me-amd*", "values": "as above"}, {"step": "Co(Me-amd)2* + H* → Co(Me-amd)* + HMe-amd*", "rev-vdW-DF2": [0.54, 1.95, -5.2, -1.6, 0.9], "r²SCAN+rVV10": [0.25, 1.79, -3.4, -0.2, 2.1], "optB88-vdW": [0.5, 1.93, -4.9, -1.4, 1.1], "RPBE": [-0.04, 1.48, -0.2, 2.5, 4.4], "bonds_at_the_saddle": "Co–N 3.67 Å, N–H 1.38 Å", "log10_prefactor": 15.6}, {"step": "Co(Me-amd)2* → Co(Me-amd)2(g)", "rev-vdW-DF2": [3.46, 3.46, -11.6, -5.3, -0.8], "r²SCAN+rVV10": [3.56, 3.56, -12.6, -6.1, -1.6], "optB88-vdW": [3.42, 3.42, -11.2, -4.9, -0.5], "RPBE": [-0.11, 0.0, 13.0, 13.1, 13.1], "log10_prefactor": 25.2}], "Me-amd*": [{"step": "Me-amd* → CH3NC(CH3)NCH2* + H*", "rev-vdW-DF2": [-0.08, 0.61, 8.0, 8.9, 9.5], "r²SCAN+rVV10": [0.13, 0.75, 6.4, 7.6, 8.4], "optB88-vdW": [-0.01, 0.71, 6.9, 8.0, 8.8], "RPBE": [0.08, 0.76, 6.4, 7.5, 8.4], "bonds_at_the_saddle": "C–H 1.53 Å", "log10_prefactor": 14.2}], "CH3*": [{"step": "CH3* → CH2* + H*", "rev-vdW-DF2": [0.1, 0.65, 7.7, 8.7, 9.4], "r²SCAN+rVV10": [0.29, 0.85, 5.6, 7.0, 8.0], "optB88-vdW": [0.14, 0.7, 7.2, 8.3, 9.1], "RPBE": [0.22, 0.77, 6.5, 7.7, 8.6], "bonds_at_the_saddle": "C–H 1.71 Å", "log10_prefactor": 14.4}, {"step": "CH3* → CH3(g)", "rev-vdW-DF2": [2.26, 2.26, -6.7, -2.6, 0.2], "r²SCAN+rVV10": [2.21, 2.21, -6.2, -2.2, 0.5], "optB88-vdW": [2.14, 2.14, -5.4, -1.6, 1.1], "RPBE": [1.57, 1.57, 0.7, 3.4, 5.3], "log10_prefactor": 17.2}]}, "the_precursor_alone": {"about": "One dose and purge of the precursor on the clean face at 400 °C, in rev-vdW-DF2's simulation.", "gases_given_off_less_taken_up_per_nm2": {"H2(g)": 25, "HCN(g)": 14, "Co(Me-amd)2(g)": -3.5}, "left_on_each_nm2": {"C*": 14, "C2*": 0.052}, "one_of_its_routes": "Co(Me-amd)2(g) → Co(s) + 4 HCN(g) + 7 H2(g) + 4 C*", "steps": [{"step": "Co(Me-amd)2(g) → Co(Me-amd)2*", "values": "as above"}, {"step": "Co(Me-amd)2* → Co(CH3NC(CH3)NCH2)(Me-amd)* + H*", "values": "as above"}, {"step": "Co(CH3NC(CH3)NCH2)(Me-amd)* → Co(Me-amd)* + CH3NC(CH3)NCH2*", "rev-vdW-DF2": [0.12, 0.94, 4.4, 6.2, 7.4], "r²SCAN+rVV10": [-0.26, 0.5, 9.1, 10.0, 10.7], "optB88-vdW": [0.0, 0.89, 4.9, 6.6, 7.7], "RPBE": [-0.83, 0.72, 6.8, 8.1, 9.1], "bonds_at_the_saddle": "Co–N 3.36 Å", "log10_prefactor": 14.4}, {"step": "Co(Me-amd)* → Co* + Me-amd*", "values": "as above"}, {"step": "Me-amd* → CH3NC(CH3)NCH2* + H*", "values": "as above"}, {"step": "CH3NC(CH3)NCH2* → CH3NC(CH3)NCH* + H*", "times": "2", "rev-vdW-DF2": [-0.24, 0.3, 11.1, 11.5, 11.8], "r²SCAN+rVV10": [-0.26, 0.26, 11.6, 11.9, 12.1], "optB88-vdW": [-0.15, 0.42, 9.9, 10.5, 10.9], "RPBE": [-0.13, 0.43, 9.8, 10.4, 10.8], "bonds_at_the_saddle": "C–H 1.58 Å", "log10_prefactor": 14.2}, {"step": "CH3NC(CH3)NCH* → CH3NC(CH3)NC* + H*", "times": "2", "rev-vdW-DF2": [-0.18, 1.0, 3.0, 4.6, 5.7], "r²SCAN+rVV10": [-0.09, 1.31, -0.3, 1.9, 3.4], "optB88-vdW": [-0.19, 1.11, 1.9, 3.7, 4.9], "RPBE": [-0.34, 1.42, -1.4, 0.9, 2.6], "bonds_at_the_saddle": "C–H 1.62 Å", "log10_prefactor": 13.4}, {"step": "CH3NC(CH3)NC* → CH2NC(CH3)NC* + H*", "times": "2", "rev-vdW-DF2": [0.01, 0.74, 5.8, 7.0, 7.8], "r²SCAN+rVV10": [-0.23, 0.78, 5.4, 6.6, 7.5], "optB88-vdW": [0.17, 0.86, 4.5, 5.9, 6.8], "RPBE": [0.43, 0.99, 3.1, 4.7, 5.8], "bonds_at_the_saddle": "C–H 1.54 Å", "log10_prefactor": 13.5}, {"step": "CH2NC(CH3)NC* → CHNC(CH3)NC* + H*", "times": "2", "rev-vdW-DF2": [-0.24, 0.38, 10.2, 10.7, 11.1], "r²SCAN+rVV10": [0.02, 0.54, 8.5, 9.3, 9.9], "optB88-vdW": [-0.21, 0.42, 9.7, 10.3, 10.8], "RPBE": [-0.25, 0.46, 9.3, 10.0, 10.5], "bonds_at_the_saddle": "C–H 1.59 Å", "log10_prefactor": 14.0}, {"step": "CHNC(CH3)NC* → CNC(CH3)NC* + H*", "times": "2", "rev-vdW-DF2": [-0.55, 0.23, 12.5, 12.8, 13.0], "r²SCAN+rVV10": [-0.6, 0.12, 13.0, 13.1, 13.1], "optB88-vdW": [-0.53, 0.27, 12.1, 12.4, 12.7], "RPBE": [-0.7, 0.07, 13.0, 13.1, 13.1], "bonds_at_the_saddle": "C–H 1.39 Å", "log10_prefactor": 14.8}, {"step": "CNC(CH3)NC* → CNC(CH2)NC* + H*", "times": "2", "rev-vdW-DF2": [0.61, 1.38, -1.5, 0.8, 2.4], "r²SCAN+rVV10": [0.6, 1.53, -3.1, -0.5, 1.3], "optB88-vdW": [0.64, 1.55, -3.3, -0.7, 1.1], "RPBE": [0.74, 2.1, -9.2, -5.5, -3.0], "bonds_at_the_saddle": "C–H 1.53 Å", "log10_prefactor": 13.0}, {"step": "CNC(CH2)NC* → CH2CNC* + CN*", "times": "2", "rev-vdW-DF2": [0.28, 1.16, 0.7, 2.7, 4.1], "r²SCAN+rVV10": [0.17, 1.3, -0.8, 1.5, 3.1], "optB88-vdW": [0.38, 1.28, -0.6, 1.7, 3.2], "RPBE": [0.86, 1.76, -5.8, -2.6, -0.4], "bonds_at_the_saddle": "N–C 1.98 Å", "log10_prefactor": 12.9}, {"step": "CH2CNC* → CH2C* + CN*", "times": "2", "rev-vdW-DF2": [-0.82, 0.32, 10.4, 11.0, 11.4], "r²SCAN+rVV10": [-1.02, 0.19, 11.8, 12.2, 12.4], "optB88-vdW": [-0.85, 0.3, 10.6, 11.2, 11.6], "RPBE": [-0.83, 0.27, 11.0, 11.5, 11.8], "bonds_at_the_saddle": "N–C 1.78 Å", "log10_prefactor": 13.9}, {"step": "CH2C* → CHC* + H*", "times": "2", "rev-vdW-DF2": [-0.21, 0.66, 7.3, 8.3, 8.9], "r²SCAN+rVV10": [-0.42, 0.54, 8.5, 9.3, 9.8], "optB88-vdW": [-0.1, 0.79, 5.9, 7.1, 8.0], "RPBE": [-0.03, 0.85, 5.3, 6.6, 7.5], "bonds_at_the_saddle": "C–H 1.37 Å", "log10_prefactor": 14.0}, {"step": "CHC* → CH* + C*", "times": "2", "rev-vdW-DF2": [0.49, 1.36, -1.0, 1.4, 3.2], "r²SCAN+rVV10": [1.23, 1.84, -6.2, -2.9, -0.5], "optB88-vdW": [0.47, 1.36, -1.1, 1.3, 3.1], "RPBE": [0.66, 1.48, -2.4, 0.3, 2.2], "bonds_at_the_saddle": "C–C 1.91 Å", "log10_prefactor": 13.3}, {"step": "CH* → C* + H*", "times": "2", "rev-vdW-DF2": [0.28, 1.03, 3.3, 5.1, 6.3], "r²SCAN+rVV10": [0.4, 1.22, 1.3, 3.4, 4.9], "optB88-vdW": [0.33, 1.09, 2.7, 4.5, 5.9], "RPBE": [0.44, 1.2, 1.6, 3.6, 5.1], "bonds_at_the_saddle": "C–H 1.66 Å", "log10_prefactor": 14.2}, {"step": "CN* + H* → HCN*", "times": "4", "rev-vdW-DF2": [-0.03, 0.89, 4.2, 5.9, 7.0], "r²SCAN+rVV10": [0.04, 1.07, 2.4, 4.3, 5.7], "optB88-vdW": [-0.03, 0.91, 4.0, 5.7, 6.9], "RPBE": [-0.04, 0.91, 4.0, 5.7, 6.9], "bonds_at_the_saddle": "C–H 1.60 Å", "log10_prefactor": 13.7}, {"step": "HCN* → HCN(g)", "times": "4", "rev-vdW-DF2": [1.91, 1.91, -3.1, 0.4, 2.8], "r²SCAN+rVV10": [2.08, 2.08, -4.9, -1.1, 1.5], "optB88-vdW": [1.76, 1.76, -1.4, 1.7, 3.9], "RPBE": [1.01, 1.01, 6.5, 8.3, 9.5], "log10_prefactor": 17.2}, {"step": "2 H* → H2*, with no saddle by assumption", "times": "7", "note": "Many starts of H2* fell apart as they relaxed on the learned potential PET-MAD, so the simulation lets it split and rejoin with no saddle, beside any path that has one. DFT didn't test that.", "reaction_energy_eV": {"rev-vdW-DF2": 0.81, "r²SCAN+rVV10": 0.94, "optB88-vdW": 0.78, "RPBE": 0.78}}, {"step": "H2* → H2(g)", "times": "7", "rev-vdW-DF2": [0.29, 0.29, 11.6, 12.0, 12.3], "r²SCAN+rVV10": [0.34, 0.34, 11.0, 11.6, 11.9], "optB88-vdW": [0.22, 0.22, 12.4, 12.7, 12.9], "RPBE": [0.02, 0.02, 13.0, 13.1, 13.1], "log10_prefactor": 14.6}, {"step": "Co* → Co(s)", "values": "as above"}]}, "by_thermodynamics": {"about": "Each reactant's most favourable overall reaction by itself or with the film, whatever its rate, among the calculated solids and this network's gases, by rev-vdW-DF2's free energy at 300 °C.", "Co(Me-amd)2": {"reaction": "Co(Me-amd)2(g) → Co(s) + 7/2 C(s) + 2 N2(g) + 9/2 CH4(g)", "electronic energy, and free energy at 200, 300 and 400 °C with each gas at 1 bar, in eV": {"rev-vdW-DF2": [-3.82, -7.5, -8.17, -8.82], "r²SCAN+rVV10": [-3.8, -7.48, -8.15, -8.8], "optB88-vdW": [-3.9, -7.58, -8.25, -8.9], "RPBE": [-4.54, -8.22, -8.89, -9.55]}, "agreement": "The functionals agree on the sign at 300 °C, where they differ by up to 0.74 eV, or 9% of its mean size."}, "Al(CH3)3": {"reaction": "Co(s) + Al(CH3)3(g) → CoAl(s) + 3/4 C(s) + 9/4 CH4(g)", "electronic energy, and free energy at 200, 300 and 400 °C with each gas at 1 bar, in eV": {"rev-vdW-DF2": [-2.48, -2.77, -2.83, -2.89], "r²SCAN+rVV10": [-2.38, -2.67, -2.73, -2.79], "optB88-vdW": [-2.32, -2.61, -2.67, -2.73], "RPBE": [-2.26, -2.55, -2.61, -2.67]}, "agreement": "The functionals agree on the sign at 300 °C, where they differ by up to 0.22 eV, or 8% of its mean size."}}, "decomposition_in_the_gas": {"method": "Single points in Gaussian bases in our DFT code, on PBE0-D3(BJ) structures, for the single steps that a search with the learned potential OrbMol-v2 found likeliest. Saddles have transition-state theory's rates, and bonds that break without one a ceiling, from rejoining at every collision. The rates are for 10 Pa of the vapour in 100 Pa of N2, and are forward ones alone, so less is lost where the products rejoin. Surfaces, chains and routes of several steps aren't counted, and can be far faster. Against 5 measured rates of silanes' and aluminium alkyls' eliminations at high pressure, the rates were off by a mean factor of 18.1 in ωB97M-V, 19.8 in PBE0-D3(BJ) and 86.0 in r²SCAN-D4. As free-energy barriers, in ωB97M-V, 8 differences between them of over 0.2 eV (0.68 on average) were 29% off, and 100% had the right sign. So ωB97M-V missed our pass mark (tenfold, with differences under 50% off and 85% right in sign). No transition metal's rate was checked, nor the slowing at low pressure. These rates aren't in the simulation.", "Co(Me-amd)2": {"fastest_at_400_°C": "Co(Me-amd)2 → CoH(Me-amd) + CH3NC(CH3)NCH2", "log10 of a ceiling on the calculated channels' forward rate per second at 200, 300 and 400 °C": {"ωB97M-V": [-8.4, -3.3, 0.2], "PBE0-D3(BJ)": [-9.8, -4.4, -0.7], "r²SCAN-D4": [-8.3, -3.6, -0.1], "ωB97M(2)": [-9.2, -4.0, -0.3]}}, "Al(CH3)3": {"fastest_at_400_°C": "Al(CH3)3 → Al(CH3)2 + CH3", "log10 of a ceiling on the calculated channels' forward rate per second at 200, 300 and 400 °C": {"ωB97M-V": [-21.6, -14.8, -9.9], "PBE0-D3(BJ)": [-18.9, -12.6, -8.1], "r²SCAN-D4": [-17.6, -11.4, -7.1], "ωB97M(2)": [-21.1, -14.3, -9.6], "CCSD(T)": [-20.3, -13.7, -9.0]}}}}, "simulated_growth": {"about": "Simulated every 25 °C. Growth is the metal's atoms a nm² in the last cycle, and counts from 0.15. It's unlimited, as in chemical vapour deposition, if it's over 30 or if a dose of the precursor by itself still deposits over a quarter as much after 200 to 1,900 s of it, on the shared steps, which lack any traps or routes that this cycle's add. That deposit may then still be changing, by tenfold or more. What one reactant deposits otherwise is named at about that share, and etching is a net loss of the metal. Such rates assume an endless supply of gas. Self-limited growth needn't be saturated, since the cycle may clear the residues that stop a reactant by itself. A window is where growth is self-limited, the metal's share of the deposit is within 9 at.% of the film's, the precursor doesn't go on depositing with its residues, and no foreign solid is named. One is named only if it's favoured at the end of every dose (in unlimited growth, of the precursor's), among the elements and the incomplete set of compounds, nearly all binary, that were calculated. The face also has to hold over one atom a nm² of each of its foreign elements, even if only in whole ligands, so a solid may be favoured within a window too. Of several, the one that gains most for each of its atoms is named, though another may be more stable. All four functionals put every checked deposition from a halide, a carbonyl or RuO4 too far uphill, by about half of its enthalpy's mean size, so a lack of growth, or etching, may be false even where they agree.", "doubt": "The precursor's carbon has no sink in the model's main runs, so any that stays shuts the face, and limits the growth by assumption. A lack of deposition by the precursor alone, or a window's upper end, is therefore no sign that it's stable. In the other limit, if its carbon can also become graphite with no barrier, which may be too easy, the precursor alone first goes on depositing at 250 °C in rev-vdW-DF2. Only bare C atoms and chains become graphite, so any other fragments can jam the face, and delay that by over 100 K. Each functional takes free Co(Me-amd)2 at its own lowest spin, with 1 unpaired electron in rev-vdW-DF2, but 3 in r²SCAN+rVV10. On the face they all began from rev-vdW-DF2's spin, so one that favours another may bind it too weakly, by up to several tenths of an eV. Near or below the simulated amounts of C*, DFT's layers rebuild the face or react, so their saturation is unsure, and a real face may go on reacting.", "rev-vdW-DF2": {"outcomes": {"50 to 450 °C": "no growth of Co, with solid C favoured", "475 to 500 °C": "no growth of Co, with solid C favoured; the co-reactant by itself, from the clean face, goes on depositing its own metal", "525 to 650 °C": "the cycles deposit an excess of the co-reactant's metal, with solid C favoured; the co-reactant by itself, from the clean face, goes on depositing its own metal"}, "°C": [100, 150, 200, 250, 300, 350, 400], "Co in a cycle": [0, 0, 0, 0, 0, 0, 0], "Al in a cycle": [0, 0, 0, 0, 0, 0, 0.026], "Co from the precursor alone, with no sink for its carbon": [0, 0, 0, 0, 0, 0, 0], "Co from the precursor alone, if its residues can form solids, and its carbon graphite, with no barrier": [0, 0, 0, 0.4, 1.8, 12, 78], "C left in broken ligands by its first dose": [12, 12, 12, 11, 9.8, 14, 14], "at_400_°C_where_the_cycles_give_no_growth": {"left_on_each_nm2": {"Al*": 15, "C*": 14, "Al(CH3)*": 7.9}}}, "r²SCAN+rVV10": {"outcomes": {"50 to 250 °C": "no growth of Co, with solid C favoured", "275 to 300 °C": "no growth of Co, with solid C favoured; the co-reactant by itself, from the clean face, goes on depositing its own metal", "325 to 650 °C": "the cycles deposit an excess of the co-reactant's metal, with solid C favoured; the co-reactant by itself, from the clean face, goes on depositing its own metal"}, "°C": [100, 150, 200, 250, 300, 350, 400], "Co in a cycle": [0, 0, 0, 0, 0, 0, 0], "Al in a cycle": [0, 0, 0, 0.025, 0.76, 4.9, 22], "Co from the precursor alone, with no sink for its carbon": [0.0061, 0, 0, 0, 0, 0, 0], "Co from the precursor alone, if its residues can form solids, and its carbon graphite, with no barrier": [0.0061, 0, 0, 0.0067, 0.32, 2.2, 9.3], "atoms from Al(CH3)3 alone, in one dose after a long exposure of the clean face": [0, 0, 0.0094, 0.088, 0.79, 4.9, 22], "still_changing_in_the_last_cycle": "275 °C", "C left in broken ligands by its first dose": [12, 12, 12, 12, 12, 8.2, 9.5], "at_300_°C_where_the_cycles_give_no_growth": {"left_on_each_nm2": {"Al*": 15, "Al(CH3)*": 8.2, "C2*": 4.0, "C*": 1.7}, "most_limiting_step": "C2H2* → C2H2(g), in the dose and purge of Al(CH3)3. Its barrier on the bare face is 3.12 eV. Made ten times faster both ways, it raises the growth a few cycles later from 1.1e-07 to 8.5e-06, the most of 27 tried that pile up no residue. Over the last 20 of 200 more cycles the mean growth is 8.5e-06 with that haste, and 1.1e-07 without."}}, "optB88-vdW": {"outcomes": {"50 to 400 °C": "no growth of Co, with solid C favoured", "425 to 450 °C": "no growth of Co, with solid C favoured; the co-reactant by itself, from the clean face, goes on depositing its own metal", "475 to 650 °C": "the cycles deposit an excess of the co-reactant's metal, with solid C favoured; the co-reactant by itself, from the clean face, goes on depositing its own metal"}, "°C": [100, 150, 200, 250, 300, 350, 400], "Co in a cycle": [0, 0, 0, 0, 0, 0, 0], "Al in a cycle": [0, 0, 0, 0, 0, 0.019, 0.14], "Co from the precursor alone, with no sink for its carbon": [0, 0, 0, 0.02, 0, 0, 0], "Co from the precursor alone, if its residues can form solids, and its carbon graphite, with no barrier": [0, 0, 0, 0.052, 0.79, 2.6, 14], "atoms from Al(CH3)3 alone, in one dose after a long exposure of the clean face": [0, 0, 0, 0, 0, 0.018, 0.12], "C left in broken ligands by its first dose": [12, 12, 12, 12, 10, 11, 14], "at_400_°C_where_the_cycles_give_no_growth": {"left_on_each_nm2": {"Al*": 15, "C*": 14, "Al(CH3)*": 8.0}}}, "RPBE": {"outcomes": {"50 to 275 °C": "no growth of Co, with solid C favoured", "300 °C": "no growth of Co, with solid C favoured; the co-reactant by itself, from the clean face, goes on depositing its own metal", "325 to 650 °C": "the cycles deposit an excess of the co-reactant's metal, with solid C favoured; the co-reactant by itself, from the clean face, goes on depositing its own metal"}, "°C": [100, 150, 200, 250, 300, 350, 400], "Co in a cycle": [0, 0, 0, 0, 0, 0, 0], "Al in a cycle": [0, 0, 0, 0, 0.61, 4.7, 28], "Co from the precursor alone, with no sink for its carbon": [0, 0, 0, 0, 0, 0, 0], "Co from the precursor alone, if its residues can form solids, and its carbon graphite, with no barrier": [0, 0, 0, 0, 0, 0, 0], "atoms from Al(CH3)3 alone, in one dose after a long exposure of the clean face": [0, 0, 0, 0, 0.43, 4.4, 28], "C left in broken ligands by its first dose": [0, 0, 0, 0, 0, 0, 0], "at_300_°C_where_the_cycles_give_no_growth": {"left_on_each_nm2": {"Al*": 15, "Al(CH3)*": 6.9, "C*": 3.8, "C2*": 2.2}}}, "rev-vdW-DF2, if every adsorbate crowds every other": {"50 to 225 °C": "no growth of Co, with solid C favoured", "250 °C": "no growth of Co, with solid AlN favoured", "275 to 650 °C": "no growth of Co, with solid C favoured"}}, "one_simulated_cycle": {"about": "Cycle 100 of rev-vdW-DF2's simulation at 400 °C, on each nm². Only the largest amounts are given.", "doses": [{"dose": "Co(Me-amd)2", "gases_given_off_less_taken_up": {"H2(g)": 0.011, "C2H2(g)": 0.0053}, "left_after_its_purge": {"Al*": 15, "C*": 14, "Al(CH3)*": 7.9}}, {"dose": "Al(CH3)3", "gases_given_off_less_taken_up": {"H2(g)": 0.066, "C2H2(g)": 0.033, "Al(CH3)3(g)": -0.026}, "left_after_its_purge": {"Al*": 15, "C*": 14, "Al(CH3)*": 7.9}}]}, "simulated_window_up_to_400_°C": {"rev-vdW-DF2": "none", "r²SCAN+rVV10": "none", "optB88-vdW": "none", "RPBE": "none", "agreement": "No functional has one.", "rev-vdW-DF2, if every adsorbate crowds every other": "none", "rev-vdW-DF2, if the steps whose tops weren't found have no barrier": "none"}}